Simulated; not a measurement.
{"formula": "Li8NpO6", "space_group": "R-3", "property": "magnetic ground state among collinear orders", "method": {"name": "r²SCAN+U (U = 1 eV on Np)", "program": "dft", "known_error": "Our tests don't give its error for the magnetic order of a compound of Np or Pu, and it can choose the wrong order, or give one to a crystal that really has none."}, "notes": ["The moments are spins alone, and a site's is that within a sphere whose radius is about 0.4 of its atom's shortest bond.", "The values with spin–orbit coupling rest on a further run, with no atom moved and the spins started along c. All the others leave it out. A small change in an actinide's spin doesn't show that the coupling matters little.", "The moments on neptunium are the spins alone, without the orbital moment, which opposes the spin and is usually as large or larger. The real moments on neptunium, and their order, may be quite different, or they may vanish."], "caution": "Some of these results are doubtful; see the notes after them.", "structure": {"cell": {"a": 5.589, "c": 16.065}, "sites": [["Li", "6c", 0, 0, 0.3583], ["Li", "18f", 0.0236, 0.3778, 0.8757], ["Np", "3a", 0, 0, 0], ["O", "18f", 0.0062, 0.3567, 0.7525]], "relaxed_in": "r²SCAN+U (U = 1 eV on Np)", "starting_structure": "a calculated one from the Open Quantum Materials Database"}, "values": {"magnetic_order": "ferromagnetic", "kind_of_order_is_decided_in_this_method": false, "net_moment_μB_per_formula_unit": 3.0, "magnetisation_T": 0.24, "site_moments_μB": {"Np": 2.61}, "with_spin_orbit": {"sizes_of_spin_moments_μB": {"Np": 2.48}, "net_spin_moment_μB_per_formula_unit": 2.87}, "without_it_on_the_same_k_points": {"sizes_of_spin_moments_μB": {"Np": 2.61}, "net_spin_moment_μB_per_formula_unit": 3.0}, "list_of_orders": [{"order": "spins opposed in none of the Np–Np pairs at 5.59 Å and all at 6.25 Å", "energy_meV_per_magnetic_atom": -0.2}, {"order": "spins opposed in 2/3 of the Np–Np pairs at 5.59 Å and 2/3 at 6.25 Å", "energy_meV_per_magnetic_atom": -0.1}, {"order": "parallel spins", "energy_meV_per_magnetic_atom": 0}, {"order": "spins opposed in 2/3 of the Np–Np pairs at 5.59 Å and 1/3 at 6.25 Å", "energy_meV_per_magnetic_atom": 0.1}]}, "ground_state": {"method": "r²SCAN+U", "program": "dft", "energy_above_hull_meV_per_atom": 11}, "notes_on_the_results": {"notes": ["By their coarse meshes of k-points, the list's energies can be several meV off.", "The lowest orders that were compared lie within 1 meV per magnetic atom of each other, so in this method the crystal would order only below about 10 K, if at all, unless other pairs of spins couple more strongly.", "The magnetic order is undecided, since the lowest states are too close to rank with confidence. One of them has opposed spins and no net moment, and the values are for another.", "This is the lowest state found from five collinear starts. The list's distances and energies, per Np, are from rougher runs with fewer k-points, on the structure relaxed from parallel spins. With the full k-points, and relaxed only where that promised a gain, the best other state lies 0.1 meV per Np higher. The list leaves out the state without moments, which lies at +2364.", "The electrons with a U may settle in several states, and this is the lowest that a search found in this cell. A run that starts from free atoms' orbitals, with high parallel spins, ends instead in a metal. That lies 52 meV per atom above the lowest state that a search of the orbitals finds, with both on a starting guess that a learned potential had relaxed and DFT hadn't."]}}